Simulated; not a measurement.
{"material": "amorphous Hf₆₀La₃₃Sc₇ oxide", "family": "amorphous high-κ oxides", "design": {"base": "Hf", "second": "La", "second_percent": 33, "third": "Sc", "third_percent": 7, "fourth": null, "fourth_percent": 0, "nitrogen": 0}, "nominal_atomic_percent": {"Hf": 21.43, "La": 11.79, "O": 64.29, "Sc": 2.5}, "method": "One cell of this glass, which learned potentials quenched from the melt and DFT then relaxed. One cell's values scatter about the glass's. Springs kept the hot anions from pairing. So fast a quench leaves more disorder than a real glass has, and the composition may really crystallise or unmix. VASP then calculated the cells in r²SCAN+rVV10 at one k-point, without spin. A cell counts as relaxed if no force is over 0.15 eV/Å. A learned potential proposes how the ions follow a strain or a field, and directions in which it slides are pinned. That can leave one cell's modulus a fifth too high. The moduli are Voigt's averages, an upper bound. Neighbours are counted within 1.32 times the cation's usual distance to its three nearest anions, and their means are over the cations. The mean bond length averages each kind of bond's median. The formation energy is from the elements' crystals and molecules, whose runs had their own cutoff and k-meshes, with no correction. The electrons' responses are plain r²SCAN's. The spectrum is of independent electrons on a finer mesh, with the empty bands raised by HSE06's shift. Tauc's line is fitted where α is 30,000 to 200,000 per cm, and no gap is given where it ends well below the cells' lowest transitions. The index is at 633 nm, from ε∞ in a finite field, with that spectrum's dispersion.", "check_against_measurements": {"summary": "Against measurements on dense films and bulk glasses of oxides and oxynitrides, this method's mean error, and its root-mean-square error in a change, were: density 1% low and 5% (45 cases); Young's modulus 18% low and 21% (29 cases); index 1% high and 3% (34 cases); dielectric constant κ 3% low and 37% (76 cases); Tauc gap 13% low and 23% (31 cases, and 1 with no value). Over amorphous materials of all sorts, they were 1% high and 2% for 50 bond lengths, and 1% high and 13% for 53 coordination numbers. No formation energy or thermal conductivity was compared.", "properties": {"density": {"bar": "met", "least_change_taken_as_resolved": "12%"}, "Young's modulus": {"bar": "missed, with an error in a change of 21% (23% among films), against a bar of 11% and 64% for predicting no change", "least_change_taken_as_resolved": "26%"}, "refractive index": {"bar": "missed, with an error in a change of 4.1% among films, against a bar of 3.5% and 19% for predicting no change", "least_change_taken_as_resolved": "7%"}, "dielectric constant κ": {"bar": "missed, with an error in a change of 37% (45% among films), against a bar of 15% and 90% for predicting no change", "least_change_taken_as_resolved": "57%"}, "Tauc gap": {"bar": "missed, with an error in a change of 23%, against a bar of 9% and 39% for predicting no change", "least_change_taken_as_resolved": "26%"}, "mean bond length": {"bar": "missed, with an error in a change of 2.7% among films, against a bar of 2% and 22% for predicting no change", "least_change_taken_as_resolved": "4%"}, "mean coordination number": {"bar": "missed, with an error in a change of 13% (15% among films), against a bar of 10% and 69% for predicting no change", "least_change_taken_as_resolved": "17%"}}}, "known_limit": "In the comparison with measurements, five of nine films with much La or Zr had a calculated κ of 1.6 to 1.8 times the measured one, though two of LaLuO₃ had a third too little. So a rise in κ that comes from adding either may not be real.", "atoms_in_the_cell": {"Hf": 21, "La": 12, "O": 63, "Sc": 2}, "density_g_per_cm3": 7.811, "youngs_modulus_gpa": 112.642, "mean_coordination": 6.4, "mean_bond_length_angstrom": 2.24, "formation_energy_ev_per_atom": -3.746, "static_dielectric_constant": 20.11, "refractive_index": 2.049, "tauc_gap_ev": 5.23, "bulk_modulus_gpa": 101.752, "shear_modulus_gpa": 42.814, "electronic_dielectric_constant": 4.079, "hse06_gap_between_levels_at_gamma_ev": 4.941, "failures": [], "structure_from_the_learned_potential": {"cubic_cell_side_angstrom": 11.193, "positions_angstrom": {"Hf": [[1.062, 5.513, 9.593], [8.42, 1.852, 5.654], [10.171, 0.208, 0.284], [10.568, 8.443, 9.934], [5.277, 2.839, 6.232], [10.784, 3.84, 6.664], [1.898, 0.546, 2.001], [2.065, 3.765, 1.039], [4.789, 0.877, 0.111], [2.484, 8.845, 3.341], [3.456, 7.399, 8.759], [3.006, 5.079, 6.36], [9.11, 4.687, 9.888], [8.595, 8.959, 1.701], [7.324, 2.494, 0.499], [11.115, 0.044, 7.75], [2.318, 9.915, 10.521], [4.938, 10.806, 7.609], [4.499, 8.159, 5.809], [10.541, 10.413, 4.195], [7.944, 5.715, 1.492]], "La": [[6.086, 8.985, 10.456], [2.578, 1.99, 9.007], [2.142, 1.469, 5.264], [5.044, 3.773, 2.925], [0.124, 6.324, 2.66], [0.305, 7.85, 6.266], [5.576, 4.761, 9.329], [7.768, 9.611, 6.036], [10.133, 2.811, 2.677], [7.765, 5.294, 5.344], [7.927, 1.138, 8.708], [5.399, 11.137, 3.408]], "O": [[5.821, 1.787, 1.738], [7.744, 5.942, 10.444], [0.529, 8.674, 3.786], [6.72, 0.807, 10.652], [0.808, 4.09, 2.512], [1.533, 3.61, 10.314], [4.517, 8.573, 3.714], [9.568, 7.285, 1.495], [6.674, 5.786, 3.21], [0.34, 1.47, 0.996], [0.577, 10.553, 5.913], [7.385, 9.374, 3.311], [10.838, 4.323, 8.668], [5.368, 10.058, 5.744], [0.287, 9.899, 10.972], [7.632, 3.258, 9.797], [2.16, 9.765, 1.487], [1.446, 3.987, 5.708], [6.397, 4.274, 7.199], [9.203, 0.254, 6.933], [4.366, 10.817, 9.617], [6.951, 7.658, 1.316], [1.422, 7.992, 9.63], [7.024, 3.082, 4.788], [8.965, 3.0, 7.258], [10.008, 2.908, 4.972], [8.84, 9.525, 10.957], [9.269, 4.133, 0.558], [2.403, 7.12, 2.417], [3.177, 5.74, 9.879], [10.392, 6.458, 9.881], [3.66, 4.892, 1.329], [0.534, 0.854, 3.564], [2.957, 10.922, 3.668], [6.559, 1.23, 6.71], [9.645, 8.816, 5.198], [9.206, 5.096, 3.034], [8.798, 1.411, 1.214], [1.626, 10.887, 8.825], [4.43, 4.518, 5.089], [2.981, 2.244, 2.088], [2.69, 0.64, 0.03], [4.579, 2.642, 10.266], [8.809, 0.33, 4.382], [6.456, 7.512, 5.385], [10.143, 5.688, 6.09], [3.885, 1.243, 7.068], [3.738, 3.746, 7.581], [1.2, 5.803, 0.481], [4.509, 1.918, 4.537], [3.675, 8.382, 10.711], [6.72, 10.099, 8.275], [3.797, 9.103, 7.558], [5.401, 7.173, 9.293], [0.679, 1.865, 7.25], [10.101, 0.691, 9.542], [10.421, 9.122, 8.122], [5.147, 10.388, 1.207], [1.73, 6.189, 7.707], [6.598, 4.251, 1.114], [10.048, 10.269, 2.159], [4.279, 6.563, 7.048], [2.572, 7.756, 5.258]], "Sc": [[3.02, 6.668, 0.614], [6.234, 7.725, 3.284]]}}, "structure_relaxed_by_dft": {"cubic_cell_side_angstrom": 11.146, "positions_angstrom": {"Hf": [[1.047, 5.497, 9.557], [8.36, 1.861, 5.652], [10.143, 0.204, 0.289], [10.472, 8.377, 9.91], [5.206, 2.894, 6.221], [10.76, 3.824, 6.606], [1.914, 0.533, 2.005], [2.153, 3.717, 0.978], [4.669, 0.981, 0.215], [2.507, 8.807, 3.299], [3.425, 7.39, 8.748], [2.966, 5.21, 6.21], [9.054, 4.582, 9.735], [8.587, 8.906, 1.698], [7.308, 2.483, 0.493], [11.027, 0.057, 7.725], [2.267, 9.886, 10.452], [4.87, 10.747, 7.582], [4.517, 8.036, 5.82], [10.508, 10.367, 4.187], [7.976, 5.683, 1.411]], "La": [[6.025, 9.062, 10.475], [2.553, 1.995, 8.933], [2.11, 1.499, 5.258], [5.087, 3.781, 2.925], [0.188, 6.231, 2.672], [0.29, 7.798, 6.288], [5.523, 4.817, 9.26], [7.742, 9.554, 6.047], [10.124, 2.779, 2.641], [7.742, 5.275, 5.337], [7.835, 1.085, 8.704], [5.391, 11.124, 3.455]], "O": [[5.862, 1.791, 1.793], [7.747, 5.891, 10.343], [0.62, 8.627, 3.888], [6.587, 0.812, 10.639], [0.924, 3.989, 2.49], [1.496, 3.589, 10.248], [4.489, 8.496, 3.749], [9.597, 7.257, 1.451], [6.761, 5.781, 3.175], [0.353, 1.453, 1.01], [0.56, 10.538, 5.907], [7.347, 9.33, 3.29], [10.814, 4.314, 8.588], [5.358, 9.974, 5.737], [0.264, 9.83, 10.925], [7.517, 3.215, 9.724], [2.107, 9.717, 1.504], [1.447, 4.005, 5.627], [6.4, 4.294, 7.155], [9.127, 0.273, 6.915], [4.3, 10.824, 9.585], [6.945, 7.632, 1.281], [1.374, 7.944, 9.568], [6.979, 3.079, 4.745], [8.921, 3.029, 7.252], [9.942, 2.914, 4.945], [8.776, 9.508, 10.915], [9.21, 4.018, 0.465], [2.409, 7.092, 2.389], [3.171, 5.716, 9.85], [10.324, 6.393, 9.839], [3.704, 4.887, 1.335], [0.542, 0.865, 3.552], [2.947, 10.865, 3.685], [6.496, 1.259, 6.7], [9.597, 8.764, 5.141], [9.263, 5.028, 2.918], [8.763, 1.363, 1.213], [1.585, 10.838, 8.758], [4.47, 4.601, 5.042], [3.145, 2.147, 1.931], [2.595, 0.632, 11.14], [4.443, 2.711, 10.302], [8.766, 0.32, 4.391], [6.453, 7.448, 5.381], [10.127, 5.707, 6.044], [3.843, 1.229, 7.031], [3.689, 3.773, 7.459], [1.23, 5.756, 0.487], [4.436, 1.968, 4.536], [3.614, 8.367, 10.677], [6.659, 10.054, 8.261], [3.712, 9.047, 7.485], [5.383, 7.223, 9.34], [0.644, 1.895, 7.219], [10.033, 0.719, 9.509], [10.308, 9.088, 8.098], [4.97, 10.4, 1.283], [1.737, 6.175, 7.689], [6.595, 4.247, 1.09], [10.054, 10.197, 2.162], [4.352, 6.49, 7.138], [2.642, 7.313, 5.264]], "Sc": [[3.034, 6.636, 0.612], [6.213, 7.688, 3.251]]}}, "run_times": ["melt and quench on the learned potential PET-MAD-S 1.6 (with VASP's single points, to correct its pressure), 6 runs (98 to 101 atoms): 8,940 to 13,929 s each on 4 vCPUs (AMD EPYC).", "r²SCAN+rVV10 relaxation in VASP, 6 runs (98 to 101 atoms): 363 to 12,028 s each on 16 vCPUs (AMD EPYC, Intel Xeon).", "r²SCAN response to a field in VASP, 4 runs (98 to 101 atoms): 2,256 to 3,784 s each on 16 vCPUs (AMD EPYC, Intel Xeon).", "r²SCAN+rVV10 force constants in VASP, 4 runs (98 to 101 atoms): 871 to 2,076 s each on 16 vCPUs (AMD EPYC, Intel Xeon).", "r²SCAN+rVV10 elastic constants in VASP, 6 runs (98 to 101 atoms): 1,304 to 4,141 s each on 16 vCPUs (AMD EPYC, Intel Xeon).", "HSE06 levels in VASP, 4 runs (98 to 101 atoms): 256 to 661 s each on 16 vCPUs (AMD EPYC, Intel Xeon).", "r²SCAN optical spectrum in VASP, 4 runs (98 to 101 atoms): 968 to 1,320 s each on 16 vCPUs (AMD EPYC)."]}